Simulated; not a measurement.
{"formula": "GeB2O5", "space_group": "P1", "property": "one free layer's structure and bands, and the energy to peel it off the crystal", "method": {"name": "r²SCAN+rVV10, with HSE06 for the gap that is marked so", "program": "dft", "known_error": "In our tests its exfoliation energies lay within the wide scatter of measurements for three crystals and 35% under the one measurement for a fourth, the gaps of 11 monolayers were on average a fifth narrower than tunnelling spectra give on a substrate (which itself narrows them), and the ionisation energies of three dichalcogenides were within 0.15 eV of the usual values on a substrate, so that with the narrow gaps their affinities came out 0.4 to 0.6 eV too large, while wide-gap BN's ionisation energy was 1.5 eV too small. Those tests were all without HSE06."}, "notes": ["Energies are for each Å² that the layer has in the crystal.", "Here k is in the reciprocal vectors of the layer's cell.", "The layer's values leave out spin–orbit coupling.", "The shortest contact between the crystal's layers is B–O.", "The layer was relaxed with about 14 Å of vacuum between its images, keeping its symmetry, and wasn't tested for distortions or unstable vibrations. Its cell is converged to about 0.3% by its stress, with any steps made between relaxations in fixed cells.", "The space group and the ground state are the bulk crystal's, as are the sizes of the errors in the later notes, though their warnings about the method hold for the layer too.", "The remaining notes are on the crystal's structure and ground state.", "The gap in r²SCAN+rVV10 is typically 20 to 30% too narrow, by our tests."], "caution": "Some of these results are doubtful; see the notes after them.", "structure": {"free_layer": {"layer_group_in_its_standard_setting": "c211", "cell": {"a": 5.152, "b": 5.152, "gamma": 110.3}, "columns": ["element", "x", "y", "height_Å"], "atoms": [["Ge", 0.003, 0.997, 0.0], ["B", 0.8972, 0.4558, -0.673], ["B", 0.5442, 0.1028, 0.673], ["O", 0.9859, 0.726, -1.079], ["O", 0.0569, 0.2981, -0.942], ["O", 0.6493, 0.3507, 0.0], ["O", 0.7019, 0.9431, 0.942], ["O", 0.274, 0.0141, 1.079]], "relaxed_in": "r²SCAN+rVV10"}, "bulk_crystal": {"cell": {"a": 4.942, "b": 5.247, "c": 4.454, "alpha": 87.16, "beta": 71.11, "gamma": 67.9}, "sites": [["Ge", "1a", 0, 0, 0], ["B", "1a", 0.6143, 0.8523, 0.811], ["B", "1a", 0.9038, 0.5314, 0.1252], ["O", "1a", 0.3656, 0.9027, 0.7079], ["O", "1a", 0.7433, 0.5968, 0.913], ["O", "1a", 0.7078, 0.063, 0.834], ["O", "1a", 0.9724, 0.2734, 0.2312], ["O", "1a", 0.9944, 0.717, 0.233]], "relaxed_in": "r²SCAN+rVV10", "starting_structure": "a calculated one from the Alexandria database"}}, "values": {"exfoliation_energy_meV_per_Å2": 13.4, "exfoliation_energy_meV_per_atom": 40, "layer_band_gap_eV": 5.94, "layer_gap_is_direct": null, "layer_least_direct_gap_eV": 5.96, "layer_least_direct_gap_at": "Γ", "layer_band_gap_hse06_eV": 7.17, "layer_ionisation_energy_eV": 8.64, "layer_electron_affinity_eV": 2.7, "layer_magnetic_order": "none", "layer_thickness_between_outermost_nuclei_Å": 2.16, "layer_strain_when_freed_percent": {"least": -1.8, "greatest": 5.5}, "layer_spacing_in_the_crystal_Å": 4.2, "shortest_contact_between_layers_Å": 2.59}, "ground_state": {"method": "r²SCAN+rVV10", "program": "dft", "energy_above_hull_meV_per_atom": 125, "magnetic_order": "none"}, "notes_on_the_results": {"notes": ["The layer's gap comes out indirect, with its valence top at a point near k = (0.09, 0.09) and its conduction bottom at Γ, but by under 0.1 eV, too little for the method to settle.", "In HSE06, by the DFT code, at the same positions and without spin–orbit coupling, the layer's gap is 7.17 eV, direct or nearly so. The crystal's gap in HSE06 is 6.79 eV.", "The remaining notes are on the crystal's structure and ground state.", "The crystal's relaxation moved far from the starting structure."]}, "run_times": {"this_property": ["r²SCAN+rVV10 single point, 10 runs (8 atoms): from 11 s (25 k-points, cell with vacuum) to 15 s (175 k-points) on 4 vCPUs (AMD EPYC), summing to 2.0 min.", "r²SCAN+rVV10 relaxation in a fixed cell, 9 runs (8 atoms, 25 k-points, cell with vacuum): from 8 s to 12 s (both of those: 6 steps) on 16 vCPUs (AMD EPYC), summing to 88 s.", "r²SCAN+rVV10 single point with band energies (8 atoms, 25 k-points, bands at 42 k-points, cell with vacuum): 7 s on 16 vCPUs (AMD EPYC).", "r²SCAN+rVV10 single point with band energies (8 atoms, 25 k-points, bands at 16 k-points, cell with vacuum): 14 s on 4 vCPUs (AMD EPYC).", "HSE06 single point with band energies, 2 runs (8 atoms): 13 s (60 k-points, bands at 1 k-point) and 17 s (16 k-points, bands at 2 k-points, cell with vacuum) on 16 vCPUs (AMD EPYC).", "Together these used 42 vCPU-minutes."]}}